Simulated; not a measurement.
{"formula": "CoV2O6·4H2O", "space_group": "C2/c", "property": "electric field gradients and quadrupole couplings", "method": {"name": "r²SCAN+U (U = 2.3 eV on Co and 1 eV on V)", "program": "dft", "known_error": "In our tests on 74 crystals, none a known magnet or with a U, 83 quadrupole couplings lay typically 10% from the measured ones, but small ones can be far off, and in four salts with nearly degenerate d orbitals Fe's Mössbauer splittings were mostly 1.6 to 3 times too large."}, "notes": ["The gradients are for atoms at rest. Vzz is the tensor's principal value of largest size. A coupling is the size of eQVzz/h, for the isotope's tabulated quadrupole moment Q (Stone, IAEA, INDC(NDS)-0833, 2021). A site's number counts its element's sites in the structure's order.", "The gradients are those of the magnetic state, whose order, uneven filling of the orbitals or slight distortion can give a site a gradient or an asymmetry that the structure's symmetry forbids. Where it makes a site's atoms differ, the largest is given. An NQR line leaves out the hyperfine field of that order, which would split it.", "Our tests had no ²H. Where water or a CH₃, NH₃ or NH₄ group turns, a measured coupling is an average, and can be far smaller.", "The remaining notes are on the crystal's structure and ground state.", "In our tests on oxides, the gap in r²SCAN with a U missed measured ones by 0.5 eV on average, and was about as often too wide as too narrow.", "r²SCAN+U can choose the wrong magnetic order, or give one to a crystal that really has none."], "caution": "Some of these results are doubtful; see the notes after them.", "values": {"sites": {"Co": {"Vzz_1e21_V_per_m2": 9.53, "asymmetry": 0.65, "isotope": "59Co", "quadrupole_coupling_size_MHz": 96.7, "highest_NQR_line_MHz": 19.8}, "V": {"Vzz_1e21_V_per_m2": -3.8, "asymmetry": 0.06, "Vzz_axis": "towards a neighbouring O", "isotope": "51V", "quadrupole_coupling_size_MHz": 4.78, "highest_NQR_line_MHz": 1.02}, "O1": {"Vzz_1e21_V_per_m2": 4.11, "asymmetry": 0.86, "isotope": "17O", "quadrupole_coupling_size_MHz": 2.55, "highest_NQR_line_MHz": 0.689}, "O2": {"Vzz_1e21_V_per_m2": -13.3, "asymmetry": 0.74, "isotope": "17O", "quadrupole_coupling_size_MHz": 8.21, "highest_NQR_line_MHz": 2.27}, "O3": {"Vzz_1e21_V_per_m2": -14.1, "asymmetry": 0.79, "isotope": "17O", "quadrupole_coupling_size_MHz": 8.71, "highest_NQR_line_MHz": 2.38}, "O4": {"Vzz_1e21_V_per_m2": -3.87, "asymmetry": 0.47, "isotope": "17O", "quadrupole_coupling_size_MHz": 2.39, "highest_NQR_line_MHz": 0.69}, "O5": {"Vzz_1e21_V_per_m2": -3.53, "asymmetry": 0.22, "isotope": "17O", "quadrupole_coupling_size_MHz": 2.18, "highest_NQR_line_MHz": 0.649}, "H1": {"Vzz_1e21_V_per_m2": 3.88, "asymmetry": 0.11, "isotope": "2H", "quadrupole_coupling_size_MHz": 0.268, "highest_NQR_line_MHz": 0.209}, "H2": {"Vzz_1e21_V_per_m2": 2.96, "asymmetry": 0.15, "isotope": "2H", "quadrupole_coupling_size_MHz": 0.205, "highest_NQR_line_MHz": 0.161}, "H3": {"Vzz_1e21_V_per_m2": 3.85, "asymmetry": 0.12, "isotope": "2H", "quadrupole_coupling_size_MHz": 0.266, "highest_NQR_line_MHz": 0.208}, "H4": {"Vzz_1e21_V_per_m2": 3.69, "asymmetry": 0.12, "isotope": "2H", "quadrupole_coupling_size_MHz": 0.255, "highest_NQR_line_MHz": 0.199}}}, "structure": {"cell": {"a": 13.183, "b": 9.791, "c": 7.014, "beta": 109.49}, "sites": [["Co", "4c", 0.25, 0.25, 0], ["V", "8f", 0.1038, 0.0178, 0.1873], ["O", "8f", 0.0577, 0.0344, 0.4152], ["O", "8f", 0.1165, 0.37, 0.864], ["O", "8f", 0.1362, 0.3661, 0.4689], ["O", "8f", 0.1712, 0.1624, 0.1929], ["O", "8f", 0.1914, 0.1042, 0.7856], ["H", "8f", 0.091, 0.3636, 0.7175], ["H", "8f", 0.1242, 0.4684, 0.8984], ["H", "8f", 0.1349, 0.3028, 0.3612], ["H", "8f", 0.2064, 0.3528, 0.5721]], "relaxed_in": "r²SCAN+U (U = 2.3 eV on Co and 1 eV on V)", "starting_structure": "a calculated one from the Alexandria database"}, "ground_state": {"method": "r²SCAN+U", "program": "dft", "energy_above_hull_meV_per_atom": 8, "magnetic_order": "ferromagnetic", "kind_of_order_is_decided_in_this_method": false}, "notes_on_the_results": {"notes": ["Among the atoms of V, Vzz lies along 2 different directions.", "By Löwdin's projections, V's d orbitals hold 3.21 electrons, and dxy + dx²−y² − (dxz + dyz)/2 − dz² is −0.15, with z along the axis of Vzz. These counts move charge from anions to cations, so they compare only between sites with like neighbours, and to about 0.03 electron. A positive imbalance makes Vzz more positive, but uneven p orbitals, which aren't counted, often outweigh it.", "Where the asymmetry is near 1, Vzz's sign and axis say little.", "The remaining notes are on the crystal's structure and ground state.", "The magnetic order is undecided, since the lowest states are too close to rank with confidence.", "The electrons with a U may settle in several states, and this is the lowest that a search found in this cell."]}, "run_times": {"this_property": ["r²SCAN+U single point with electric field gradients (42 atoms, 96 k-points, spin-polarised): 92 s on 16 vCPUs (Intel Xeon).", "r²SCAN+U single point (42 atoms, 96 k-points, spin-polarised): 2.7 min on 16 vCPUs (Intel Xeon).", "Together these used 67 vCPU-minutes."]}}